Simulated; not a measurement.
{"formula": "YAlTeO6", "space_group": "P-31c", "property": "point defect", "of": {"defect": "Mg on Al's site"}, "method": {"name": "DD-RSH-CAM supercell at one k-point, with the atoms held where r²SCAN left them after a search in PBEsol, and corrected for its size", "program": "VASP 6.6.1, with our DFT code for the band gap and the permittivities, and pydefect 0.10.1 for the correction", "known_error": "Four deep acceptors' levels were 0.4 to 1.2 eV deeper than measured."}, "notes": ["Charges from +1 to −1 were calculated, in a supercell of 72 atoms whose images lie 9.8 Å apart. There, at one mean-value k-point, away from Γ, VASP relaxed nine defect structures with PBEsol, and then, with r²SCAN, the best at each charge that the defect held. A relaxation stops, often at its first step in the second functional, once it is predicted to gain under 4 meV more in the first or 8 meV in the second, and that gain is counted. One that runs out of steps may have up to 50 meV left. The size correction (after Kumagai and Oba) uses a static permittivity of 11.0 to 12.0 by axis.", "VASP then ran DD-RSH-CAM on four of the defect's structures and on the perfect cell, with the atoms held. Those are the states that were stable in r²SCAN or might become so, and the hybrid hasn't tested any other charge. The valence-band top is the perfect cell's highest level, moved by r²SCAN's step from its k-point to the true top, and the gap of 7.5 eV is DD-RSH-CAM's by our DFT code. These values leave out spin–orbit coupling, which hardly changes the ground state's gap. DD-RSH-CAM's share of exact exchange falls from 100% at short range to 29% at long range, which is the inverse of the crystal's electronic permittivity, and is half way between at 0.3 Å.", "This Mg has no valence electron left to give once the defect's charge is −1, so at +1 the further holes are on the host's atoms. Only the nearest neighbours are listed, so longer bonds may be left out.", "The remaining notes are on the crystal's structure and ground state.", "The gap in r²SCAN is typically 20 to 30% too narrow, by our tests."], "caution": "Some of these results are doubtful; see the notes after them.", "structure": {"cell": {"a": 5.017, "c": 9.79}, "sites": [["Y", "2b", 0, 0, 0], ["Al", "2c", "1/3", "2/3", 0.25], ["Te", "2d", "2/3", "1/3", 0.25], ["O", "12i", 0.002, 0.3666, 0.1421]], "relaxed_in": "r²SCAN", "starting_structure": "a calculated one from the Alexandria database"}, "values": {"host_band_gap_eV": 7.52, "stable_charges": [1, 0, -1], "further_charges_may_be_stable": true, "transition_levels": [{"charges": "+1/0", "above_valence_band_eV": 0.49, "below_conduction_band_eV": 7.02}, {"charges": "0/-1", "above_valence_band_eV": 2.29, "below_conduction_band_eV": 5.22}]}, "ground_state": {"method": "r²SCAN", "program": "our DFT code", "energy_above_hull_meV_per_atom": 0, "magnetic_order": "none"}, "notes_on_the_results": {"notes": ["As the Fermi level rises through the gap, the defect's charge goes from +1 to 0, then −1. (+1/0) lies 0.49 eV above the valence-band top and 7.02 eV below the conduction-band bottom. (0/−1) lies 2.29 eV above the valence-band top and 5.22 eV below the conduction-band bottom.", "Counting from the valence-band top, the study from r²SCAN's energies, in HSE06's gap of 5.6 eV, has (0/−1) at 1.39 eV. That puts (0/−1) 4.25 eV below HSE06's conduction-band bottom. That study's energy at a charge of 0 isn't plain r²SCAN's, whose self-interaction tends to spread a carrier. The trapped hole's energy is taken from its orbital, as calculated in the same structure without that carrier.", "At a charge of −1, it has 6 O at 2.03 Å, where Al had 6 O at 1.91 Å. At a charge of 0, with one unpaired electron and 82% of the atoms' spin on one O, it has 6 O at 1.98 to 2.09 Å, where Al had 6 O at 1.91 Å. At a charge of +1, it has 6 O at 1.93 to 2.02 Å, where Al had 6 O at 1.91 Å, and lies 0.3 Å off the site.", "At a charge of 0, DD-RSH-CAM leaves a force of 1.5 eV/Å, net of any in the perfect cell, on an atom, so that state might gain up to some tenths of an eV by relaxing. With self-interaction taken out, the study in r²SCAN traps a hole 1.39 eV from the valence-band top, at a charge of 0. Methods can differ by half an eV or more on such a carrier, even on one structure.", "No starting structure put a second hole into the first one's distortion, so a state with two may lie lower than any here, which would deepen its level or add one.", "In the study in r²SCAN, the last hole at a charge of +1 is bound hardly more deeply, if at all, than one that traps itself in the perfect crystal, which gains 0.84 eV with its self-interaction avoided. So it may belong or pass to the host, and that charge may not be stable. In our tests on nine oxides of Zn, Cd or main-group metals, DD-RSH-CAM's gap was always wider than the measured one, by 0.7 eV on average. So this gap may be too wide, and levels may lie nearer one edge or both than is given."]}, "run_times": {"this_property": ["Our DFT code, r²SCAN DFPT permittivity and Born charges with their ground state (18 atoms, 48 k-points, further k-points of its own for the field's response): 13 s on 16 vCPUs (AMD EPYC).", "Our DFT code, RPA@r²SCAN dielectric matrix at one q-point with its ground state (18 atoms, 4 k-points, 890 empty bands, 150 eV screening cutoff): 14 s on 16 vCPUs (AMD EPYC).", "Our DFT code, DD-RSH-CAM single point (18 atoms, 32 k-points): 25 s on 16 vCPUs (Intel Xeon 6975P-C).", "Our DFT code, DD-RSH-CAM's screened stand-in single point with band energies (18 atoms, 32 k-points, bands at 1 k-point): 27 s on 16 vCPUs (AMD EPYC).", "Our DFT code, r²SCAN single point (18 atoms, 48 k-points): 6 s on 4 vCPUs (Intel Xeon 6975P-C).", "Our DFT code, HSE06 single point with band energies (18 atoms, 32 k-points, bands at 1 k-point): 27 s on 16 vCPUs (AMD EPYC).", "Our DFT code, r²SCAN single point with band energies (18 atoms, 108 k-points, bands at 4 k-points): 12 s on 4 vCPUs (Intel Xeon 6975P-C).", "Our DFT code, r²SCAN DFPT Γ-point phonons, permittivity and Born charges with their ground state (18 atoms, 48 k-points, further k-points of its own for the field's response): 51 s on 4 vCPUs (AMD EPYC 9R45).", "pydefect, finite-size charge corrections, 14 runs: 2 to 4 s each on 4 vCPUs, summing to 34 s.", "Its runs, timed or not, include those on the perfect crystal, and the semilocal search for the defect's structures."]}}